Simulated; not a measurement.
{"formula": "C11H13N3O3", "space_group": "P2_1", "property": "effective masses", "method": {"name": "r²SCAN+rVV10 without spin–orbit coupling or phonons, as the bare bands' conductivity masses, averaged over each edge's carriers at 300 K", "program": "The DFT code and BoltzTraP2 26.3.1"}, "notes": ["A carrier's mass is the harmonic mean over directions.", "The distance to the next band is the least at one k-point, among the states within 0.1 eV of the edge.", "A density-of-states mass gives the effective density of states at 300 K, and can lie under the conductivity mass where a band isn't parabolic.", "Values are capped at 50 mₑ. A heavier mass is only rough, and the interpolation's noise can make it far too light.", "Coordinates of k are in the reciprocal axes of the conventional cell.", "The remaining notes are on the crystal's structure and ground state.", "In a crystal of molecules, the gap in r²SCAN+rVV10 was typically 35 to 45% narrower than by G₀W₀ in our tests."], "structure": {"cell": {"a": 3.845, "b": 13.764, "c": 10.235, "beta": 93.92}, "sites": [["C", "2a", 0.0122, 0, 0.3929], ["C", "2a", 0.0806, 0.0818, 0.3201], ["C", "2a", 0.1407, 0.334, 0.0987], ["C", "2a", 0.1623, 0.4267, 0.1515], ["C", "2a", 0.2138, 0.8996, 0.2375], ["C", "2a", 0.2225, 0.0716, 0.1987], ["C", "2a", 0.2928, 0.2562, 0.1697], ["C", "2a", 0.2919, 0.1563, 0.116], ["C", "2a", 0.2932, 0.9767, 0.1585], ["C", "2a", 0.4511, 0.2769, 0.2934], ["C", "2a", 0.4611, 0.3718, 0.3381], ["H", "2a", -0.011, 0.2935, 0.5811], ["H", "2a", 0.0064, 0.3221, 0.004], ["H", "2a", 0.0262, 0.1522, 0.3606], ["H", "2a", 0.0478, 0.4886, 0.0984], ["H", "2a", 0.0969, 0.5075, 0.5124], ["H", "2a", 0.1861, 0.1926, 0.5994], ["H", "2a", 0.2658, 0.8257, 0.2077], ["H", "2a", 0.2949, 0.6676, 0.3558], ["H", "2a", 0.4185, 0.5647, 0.2994], ["H", "2a", 0.4129, 0.9637, 0.0674], ["H", "2a", 0.4127, 0.8887, 0.5665], ["H", "2a", 0.4307, 0.7209, 0.6443], ["H", "2a", 0.4699, 0.1795, 0.8326], ["O", "2a", 0.0201, 0.7238, 0.4441], ["O", "2a", 0.4273, 0.211, 0.9193], ["O", "2a", 0.4785, 0.6356, 0.3064], ["N", "2a", 0.0742, 0.9097, 0.3532], ["N", "2a", 0.3231, 0.4462, 0.2688], ["N", "2a", 0.354, 0.1347, 0.9965]], "relaxed_in": "r²SCAN+rVV10", "starting_structure": "a measured one from the Crystallography Open Database"}, "values": {"electron_mass_mₑ": 13, "electron_masses_by_direction_mₑ": {"along a": 5.2, "along b": 26, "normal to the ab plane": "over 50"}, "electron_density_of_states_mass_mₑ": 11, "effective_density_of_conduction_states_at_300_K_per_cm3": 8.7e+20, "conduction_bottom_at": "zone-boundary point k = (0.5, 0, −0.5)", "distance_to_the_next_conduction_band_eV": 0.0, "hole_mass_mₑ": 13, "hole_masses_by_direction_mₑ": {"along a": 5.1, "along b": 37, "normal to the ab plane": "over 50"}, "hole_density_of_states_mass_mₑ": 10, "effective_density_of_valence_states_at_300_K_per_cm3": 8e+20, "valence_top_at": "Γ", "distance_to_the_next_valence_band_eV": 0.0}, "ground_state": {"method": "r²SCAN+rVV10", "program": "dft", "energy_above_hull_meV_per_atom": 243, "magnetic_order": "none"}, "notes_on_the_results": {"notes": ["Electrons, whose edge lies at the zone-boundary point k = (0.5, 0, −0.5): 5.21 mₑ along a, 26.2 along b and 320 normal to the ab plane, with a harmonic mean of 12.9. Their density-of-states mass, with all bands and valleys, is 10.6 mₑ. At the edge's own wavevector, the next band lies 0.03 eV higher. Among the states within 0.1 eV of the edge, that vertical distance falls to zero.", "Holes, whose edge lies at Γ: 5.06 mₑ along a, 36.6 along b and 100 normal to the ab plane, with a harmonic mean of 12.8. Their density-of-states mass, with all bands and valleys, is 10.1 mₑ. At the edge's own wavevector, the next band lies 0.04 eV lower. Among the states within 0.1 eV of the edge, that vertical distance falls to zero.", "The remaining notes are on the crystal's structure and ground state.", "Its volume ends 6% smaller than in the measured structure from which it began. The calculation leaves out thermal and zero-point expansion."], "on_the_method": {"known_error": "We have no test on crystals of molecules or on bands as narrow as its electrons' and holes', whose masses depend strongly on the functional, and whose real carriers often hop as small polarons."}}, "run_times": {"this_property": ["r²SCAN+rVV10 single point with band energies, 5 runs (60 atoms, 20 k-points): from 11 s (bands at 1 k-point) to 88 s (bands at 320 k-points) on 16 vCPUs, summing to 4.2 min.", "BoltzTraP2, band interpolation and Boltzmann transport (60 atoms, 5 bands, 169 irreducible k-points): 2 s on 4 vCPUs (AMD EPYC).", "Together these used 67 vCPU-minutes."]}}